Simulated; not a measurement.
{"subject": "Diffusion of one In adatom at a B step (with a triangular microfacet) of Rh(111)", "series": ["Adatoms at a B step (with a triangular microfacet) of Rh(111), in which the adatom changes", "In adatoms at a B step (with a triangular microfacet) of metals' close-packed faces, in which the substrate's metal changes"], "substrate": "The cell has Rh₉₆ and one adatom, in 10.69 × 12.54 Å at 90°, and is 24.7 Å high. It was cut from the fcc crystal (a = 3.780 Å in PBEsol), with close-packed rows along x, and its lowest 48 atoms are held. The slab is the vicinal (3 3 2) face, whose straight steps have no kinks and lie only five or six rows apart. The clean slab was relaxed in each semilocal method, also from one random shake, which found nothing lower by over 0.02 eV. No other reconstruction was tried, whatever the real face does.", "method": {"PBEsol": "Plane-wave PAW in the DFT code, with a cutoff of 420 eV (the middle of a smooth one), 3 × 3 k-points centred on Γ, Gaussian smearing of 0.15 eV extrapolated to zero, and a dipole correction. Sites and saddles were run without spin, unless a test of each found a lower magnetic state. Each site and saddle is converged to 0.03 eV/Å on DFT's own forces, and each saddle's DFT curvature along its path is negative or nearly zero, unless a doubt says otherwise. Forces had an SCF tolerance of 1e-6 eV an atom, which is looser than the default. Each energy had the default, and the program's search for lower electronic states. In a magnetic slab that search keeps the order of the slab's moments.", "r²SCAN+rVV10": "Converged in the same way at its own lattice constant (+0.2%), with a cutoff of 450 eV. Its points began at PBEsol's, and it had no search of its own for other sites or paths.", "RPBE": "Converged in the same way at its own lattice constant (+1.9%), with a cutoff of 420 eV. Its points began at PBEsol's, and it had no search of its own for other sites or paths.", "search": "The learned potential PET-MAD-S v1.6.0, corrected to this case's 29 PBEsol points, proposed the structures. From 19 unlike places it found 7 sites and traced 4 paths between sites, and 3 exchanges with one surface atom, of which DFT followed the lowest if it came within about 0.6 eV of the hops. Every energy here is DFT's, but which sites a saddle joins, and the stability of each point in other directions, rest on that corrected potential.", "left_out": "The energies have no zero-point or thermal part, and no spin–orbit coupling. The cell is neutral, and the surface has no defects but those named."}, "known_errors": ["Against 5 measured barriers along steps, r²SCAN+rVV10's median error is 35% (0.27 eV), and against 10 measured Ehrlich–Schwoebel barriers it is 0.15 eV (120% of their mean size), with 0.68 eV the worst. PBEsol's are 39% and 136%, and RPBE's 30% and 98%. Always guessing the median measured value would err by 18% and 0.05 eV (44%), so both miss our marks. It was noticed afterwards that one measured descent probably counts from a trap at the step's brink. Counted so, r²SCAN+rVV10's median error falls to 0.10 eV (85%), which still misses. Real steps have kinks, at which descent can be easier. On flat faces, mostly of metals, r²SCAN+rVV10's barriers have a median error of 26% against 87 measurements, which misses our mark of 20%.", "Against 26 measured adsorption energies of metal atoms, nearly all on metals, r²SCAN+rVV10's median error is 26% (0.53 eV; always guessing the measured median gives 15%), and it binds too strongly in 21. That misses our mark of 10%.", "A harder search from other starts, begun on another potential, was made for 7 random cases of this sort (1 slower one had not ended, and may do worse). It changed none of 27 barriers by over 0.03 eV, and 1 more had a value in only one of the searches. Rearranged structures are only met by chance, and it met one over 0.1 eV below the usual search's lowest in none of those cases.", "In 4 random cases at steps, one more layer with a finer k-mesh and more vacuum changed barriers by a mean of 0.02 eV (4% of their mean size) and at most 0.05 eV, and adsorption energies by a mean of 0.01 eV (1% or less of their mean size) and at most 0.01 eV. It changed one case's Ehrlich–Schwoebel barriers by more, from +0.09 to -0.06 eV by a hop, and from -0.07 to -0.16 by exchange. Wider terraces weren't tried. "], "meanings": "An adsorption energy is from the clean slab and the free atom, and is negative where the atom binds. The terrace's hop runs along the step, between the first and second rows behind the edge's own. A barrier for descending counts from the lowest site at the brink, or from the terrace's if the brink has none. An Ehrlich–Schwoebel barrier is the descent's saddle less that of the terrace's hop. In an exchange the adatom takes the place of an atom of the edge, and pushes it out to the step's foot. Exchange on the terrace and along the foot isn't covered, though on some (100) faces it is the terrace's easier move.", "doubts": ["Some of these results are doubtful; see the notes after them."], "energies_eV": {"barrier for hopping on the terrace": {"PBEsol": 0.078, "r²SCAN+rVV10": 0.085, "RPBE": 0.05}, "barrier for hopping along the step's foot": {"PBEsol": 0.364, "r²SCAN+rVV10": 0.339, "RPBE": 0.264}, "barrier for descending by a hop": {"PBEsol": 0.368, "r²SCAN+rVV10": 0.379, "RPBE": 0.281}, "Ehrlich–Schwoebel barrier, by a hop": {"PBEsol": 0.342, "r²SCAN+rVV10": 0.369, "RPBE": 0.272}, "barrier for descending by exchange": {"PBEsol": 0.71, "r²SCAN+rVV10": 0.611, "RPBE": 0.688}, "Ehrlich–Schwoebel barrier, by exchange": {"PBEsol": 0.684, "r²SCAN+rVV10": 0.602, "RPBE": 0.679}, "energy at the step's foot, from the terrace": {"PBEsol": -0.763, "r²SCAN+rVV10": -0.742, "RPBE": -0.524}, "adsorption energy at the step's foot": {"PBEsol": -4.496, "r²SCAN+rVV10": -4.512, "RPBE": -3.43}}, "agreement_between_methods": ["The barrier for hopping along the step's foot spans 0.100 eV among these 3 methods, or 31% of their mean size.", "The adsorption energy at the step's foot spans 1.082 eV among these 3 methods, or 26% of their mean size.", "Of descent by a hop and descent by exchange, descent by a hop is lower in PBEsol, r²SCAN+rVV10 and RPBE.", "They agree on the sign of each energy that more than one of them gives."], "rates_per_second": {"about": "At 25, 100, 250 and 400 °C, for crossing one copy of that saddle from the site that its barrier counts from, by transition-state theory with no tunnelling or recrossing. Every method takes PBEsol's prefactors, which treat the adatom alone, on a held slab, as a quantum harmonic oscillator. The prefactors haven't been checked against measurements, and an error of 0.1 eV in a barrier changes a rate 49-fold at 25 °C and 5.6-fold at 400 °C.", "hopping on the terrace": {"prefactor": "1.2e12, 1.2e12, 1.2e12, 1.2e12 (from vibrations of 1.6, 1.6 and 3.8 THz at the site, and 2.1 and 3.8 THz across the saddle)", "note": "The barrier is under 3 kT from 25 °C in RPBE, and from 100 °C in PBEsol and r²SCAN+rVV10. The motion is then no longer by separate hops, and the rate is only a scale.", "PBEsol": "5.9e10, 1.1e11, 2.2e11, 3.2e11", "r²SCAN+rVV10": "4.5e10, 8.8e10, 1.9e11, 2.9e11", "RPBE": "1.8e11, 2.6e11, 4.1e11, 5.2e11", "fastest_over_slowest": "3.9, 3, 2.2, 1.8"}, "hopping along the step's foot": {"prefactor": "1.7e12, 1.7e12, 1.7e12, 1.7e12 (from vibrations of 2.0, 3.3 and 3.8 THz at the site, and 3.5 and 4.1 THz across the saddle)", "PBEsol": "1.2e6, 2.1e7, 5.4e8, 3.2e9", "r²SCAN+rVV10": "3.2e6, 4.5e7, 9.3e8, 5.0e9", "RPBE": "5.9e7, 4.7e8, 4.9e9, 1.8e10", "fastest_over_slowest": "49, 22, 9.2, 5.6"}, "descending by a hop": {"prefactor": "1.1e12, 1.1e12, 1.1e12, 1.1e12 (from vibrations of 1.4, 1.7 and 3.8 THz at the site, and 2.1 and 3.9 THz across the saddle)", "PBEsol": "6.7e5, 1.2e7, 3.2e8, 2.0e9", "r²SCAN+rVV10": "4.4e5, 8.5e6, 2.5e8, 1.6e9", "RPBE": "2.0e7, 1.8e8, 2.2e9, 8.8e9", "fastest_over_slowest": "45, 21, 8.8, 5.4"}, "descending by exchange": {"prefactor": "1.2e12, 1.2e12, 1.2e12, 1.2e12 (assumed to be that for hopping on the terrace, so these rates may be tenfold off or more)", "PBEsol": "1.2e0, 3.2e2, 1.8e5, 6.0e6", "r²SCAN+rVV10": "5.8e1, 6.9e3, 1.6e6, 3.3e7", "RPBE": "2.9e0, 6.3e2, 2.9e5, 8.7e6", "fastest_over_slowest": "47, 22, 9, 5.5"}}, "sites_and_saddles_in_PBEsol": {"terrace site": {"nearest_neighbours_A": "3 Rh at 2.70", "distance_beyond_the_edge's_row_A": -3.76, "height_over_the_edge's_row_A": 2.25, "most_displaced_atom_of_the_slab": "Rh, by 0.06 Å", "adatom's_Bader_charge_e": 0.47, "adatom's_Hirshfeld_moment_muB": 0.0, "change_in_the_work_function_eV": -0.33, "atoms_around_the_adatom_A": "In 0.00 0.00 0.00; Rh 1.38 -0.39 -2.28; Rh -1.38 -0.39 -2.28; Rh 0.00 1.93 -1.88; Rh 0.00 -2.66 -2.69; Rh 2.68 1.89 -1.91; Rh -2.68 1.89 -1.91"}, "saddle on the terrace": {"energy_over_the_terrace_site_eV": 0.078, "nearest_neighbours_A": "2 Rh at 2.64", "distance_beyond_the_edge's_row_A": -3.36, "height_over_the_edge's_row_A": 2.31, "most_displaced_atom_of_the_slab": "Rh, by 0.06 Å", "adatom's_Bader_charge_e": 0.47, "adatom's_Hirshfeld_moment_muB": 0.0, "change_in_the_work_function_eV": -0.34, "adatom's_rough_share_of_the_motion_along_the_path": 0.99, "atoms_around_the_adatom_A": "In 0.00 0.00 0.00; Rh 0.72 1.54 -2.02; Rh -0.67 -0.80 -2.43; Rh -1.97 1.48 -2.01; Rh 2.04 -0.77 -2.40; Rh -0.64 3.73 -1.68; Rh -3.32 -0.76 -2.42"}, "site at the brink": {"energy_over_the_terrace_site_eV": 0.052, "nearest_neighbours_A": "2 Rh at 2.68, 1 Rh at 2.73", "distance_beyond_the_edge's_row_A": -1.51, "height_over_the_edge's_row_A": 2.24, "most_displaced_atom_of_the_slab": "Rh, by 0.05 Å", "adatom's_Bader_charge_e": 0.46, "adatom's_Hirshfeld_moment_muB": 0.0, "change_in_the_work_function_eV": -0.33, "atoms_around_the_adatom_A": "In 0.00 0.00 0.00; Rh -1.37 -0.36 -2.28; Rh 1.38 -0.36 -2.28; Rh 0.00 1.93 -1.93; Rh 0.00 -2.59 -2.67; Rh -2.68 1.89 -1.93; Rh 2.68 1.89 -1.93"}, "saddle of the descent by a hop": {"energy_over_the_terrace_site_eV": 0.42, "nearest_neighbours_A": "2 Rh at 2.62", "distance_beyond_the_edge's_row_A": 1.14, "height_over_the_edge's_row_A": 1.93, "most_displaced_atom_of_the_slab": "Rh, by 0.06 Å", "adatom's_Bader_charge_e": 0.46, "adatom's_Hirshfeld_moment_muB": 0.0, "change_in_the_work_function_eV": -0.39, "adatom's_rough_share_of_the_motion_along_the_path": 0.99, "atoms_around_the_adatom_A": "In 0.00 0.00 0.00; Rh -1.40 -0.77 -2.08; Rh 1.40 -0.77 -2.08; Rh 0.00 -2.99 -2.44; Rh 0.00 0.47 -3.95; Rh -4.02 -0.79 -2.10; Rh 4.02 -0.79 -2.10"}, "saddle of the descent by exchange": {"energy_over_the_terrace_site_eV": 0.762, "nearest_neighbours_A": "1 Rh at 2.58, 2 Rh at 2.66", "distance_beyond_the_edge's_row_A": -0.76, "height_over_the_edge's_row_A": 1.71, "most_displaced_atom_of_the_slab": "Rh, by 1.09 Å, with its neighbours 2 Rh at 2.48, 1 In at 2.58, 2 Rh at 2.78, 1 Rh at 2.89 Å", "adatom's_Bader_charge_e": 0.45, "adatom's_Hirshfeld_moment_muB": 0.0, "change_in_the_work_function_eV": -0.23, "adatom's_rough_share_of_the_motion_along_the_path": 0.3, "atoms_around_the_adatom_A": "In 0.00 0.00 0.00; Rh 0.00 2.13 -1.46; Rh 1.39 -1.23 -1.90; Rh -1.40 -1.23 -1.90; Rh 2.58 1.09 -1.54; Rh -2.58 1.09 -1.54; Rh 0.00 0.02 -3.80; Rh 0.00 -3.43 -2.29"}, "site at the step's foot": {"energy_over_the_terrace_site_eV": -0.763, "nearest_neighbours_A": "1 Rh at 2.73, 2 Rh at 2.74, 2 Rh at 2.78", "distance_beyond_the_edge's_row_A": 2.44, "height_over_the_edge's_row_A": 0.15, "most_displaced_atom_of_the_slab": "Rh, by 0.06 Å", "adatom's_Bader_charge_e": 0.49, "adatom's_Hirshfeld_moment_muB": 0.0, "change_in_the_work_function_eV": -0.1, "atoms_around_the_adatom_A": "In 0.00 0.00 0.00; Rh 0.00 -1.14 -2.48; Rh -1.35 1.17 -2.08; Rh 1.35 1.17 -2.08; Rh -1.35 -2.37 -0.54; Rh 1.35 -2.37 -0.54; Rh -2.68 -1.11 -2.43; Rh 2.68 -1.11 -2.43; Rh 0.00 3.43 -1.69"}, "saddle along the step's foot": {"energy_over_the_terrace_site_eV": -0.399, "nearest_neighbours_A": "1 Rh at 2.57, 1 Rh at 2.58", "distance_beyond_the_edge's_row_A": 2.49, "height_over_the_edge's_row_A": 0.28, "most_displaced_atom_of_the_slab": "Rh, by 0.12 Å", "adatom's_Bader_charge_e": 0.52, "adatom's_Hirshfeld_moment_muB": 0.0, "change_in_the_work_function_eV": -0.15, "adatom's_rough_share_of_the_motion_along_the_path": 0.99, "atoms_around_the_adatom_A": "In 0.00 0.00 0.00; Rh 0.00 1.20 -2.27; Rh 0.00 -2.50 -0.65; Rh -1.33 -1.14 -2.54; Rh 1.33 -1.14 -2.54; Rh -2.68 -2.41 -0.69; Rh 2.68 -2.41 -0.69; Rh -2.68 1.13 -2.24; Rh 2.68 1.13 -2.24; Rh -1.35 3.40 -1.84; Rh 1.35 3.40 -1.84"}}, "clean_surface": {"work_function_eV": {"PBEsol": 5.09, "r²SCAN+rVV10": 5.02, "RPBE": 4.78}, "largest_Hirshfeld_moment_of_an_atom_muB": {"PBEsol": 0.0, "r²SCAN+rVV10": 0.73, "RPBE": 0.0}}, "free_atom": {"moment_muB": {"PBEsol": 1.0, "r²SCAN+rVV10": 1.0, "RPBE": 1.0}}, "notes_on_the_results": {"doubts": ["The clean slab is magnetic in r²SCAN+rVV10 (up to 0.73 μB on an atom), but not in PBEsol and RPBE. That magnetism may be an error of the functional, which its values then carry."]}, "run_times": ["r²SCAN+rVV10 relaxation of a bulk metal in the DFT code (1 atoms): 9 s on 8 vCPUs (AMD EPYC).", "r²SCAN+rVV10 relaxation of a clean slab (96 atoms): 7,066 s on 16 vCPUs (AMD EPYC).", "PBEsol relaxation of a bulk metal in the DFT code (1 atoms): 8 s on 8 vCPUs (AMD EPYC).", "PBEsol relaxation of a clean slab, 2 runs (96 atoms): 196 to 647 s each on 16 vCPUs (AMD EPYC).", "search for sites and paths on the learned potential PET-MAD-S v1.6.0 (97 atoms): 360 s on 8 vCPUs (Intel Xeon).", "PBEsol single points that steer the search in the DFT code, 5 runs (97 atoms): 10 to 32 s each on one H100.", "search for sites and paths on the learned potential PET-MAD-S v1.6.0, corrected to the DFT points so far, 3 runs (97 atoms): 255 to 502 s each on 8 vCPUs (AMD EPYC, Intel Xeon).", "PBEsol points that settle a minimum, and its search for lower states, in the DFT code, 3 runs (97 atoms): 34 to 40 s each on one H100.", "PBEsol points that settle a saddle, and its search for lower states, in the DFT code, 4 runs (97 atoms): 36 to 121 s each on one H100.", "PBEsol single point of a clean slab, with the search for lower states, in the DFT code (96 atoms): 812 s on 16 vCPUs (AMD EPYC).", "PBEsol states of a free atom in the DFT code (1 atoms): 49 s on 8 vCPUs (AMD EPYC).", "PBEsol single points for the adatom's vibrations in the DFT code, 6 runs (97 atoms): 21 to 33 s each on one H100.", "r²SCAN+rVV10 single point of a clean slab, with the search for lower states, in the DFT code (96 atoms): 1,578 s on 16 vCPUs (AMD EPYC).", "r²SCAN+rVV10 states of a free atom in the DFT code (1 atoms): 169 s on 8 vCPUs (AMD EPYC).", "r²SCAN+rVV10 points that settle a minimum, and its search for lower states, in the DFT code, 3 runs (97 atoms): 53 to 56 s each on one H100.", "r²SCAN+rVV10 points that settle a saddle, and its search for lower states, in the DFT code, 4 runs (97 atoms): 65 to 87 s each on one H100.", "RPBE relaxation of a bulk metal in the DFT code (1 atoms): 8 s on 8 vCPUs (AMD EPYC).", "RPBE relaxation of a clean slab, 2 runs (96 atoms): 241 to 549 s each on 16 vCPUs (AMD EPYC).", "RPBE single point of a clean slab, with the search for lower states, in the DFT code (96 atoms): 771 s on 16 vCPUs (AMD EPYC).", "RPBE states of a free atom in the DFT code (1 atoms): 86 s on 8 vCPUs (AMD EPYC).", "RPBE points that settle a minimum, and its search for lower states, in the DFT code, 3 runs (97 atoms): 32 to 49 s each on one H100.", "RPBE points that settle a saddle, and its search for lower states, in the DFT code, 4 runs (97 atoms): 38 to 47 s each on one H100."]}